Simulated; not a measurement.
{"formula": "MnSn2Se3", "space_group": "Pnma", "property": "effective masses", "method": {"name": "r²SCAN+rVV10 without spin–orbit coupling or phonons, as the bare bands' conductivity masses, averaged over each edge's carriers at 300 K", "program": "The DFT code and BoltzTraP2 26.3.1", "known_error": "We have no test on magnets, whose masses depend strongly on the functional."}, "notes": ["A carrier's mass is the harmonic mean over directions.", "The distance to the next band is the least at one k-point, among the states within 0.1 eV of the edge.", "Spin–orbit coupling on its heavy atoms can change the masses markedly.", "The moments are held in their order, which a real crystal may have lost at 300 K. Another order, even of nearly the same energy, can halve or double a heavy mass.", "The remaining notes are on the crystal's structure and ground state.", "Without a U, the gap in r²SCAN+rVV10 of a compound with moments on an open d shell can be several times too narrow.", "r²SCAN+rVV10 can choose the wrong magnetic order, or give one to a crystal that really has none."], "caution": "Some of these results are doubtful; see the notes after them.", "structure": {"cell": {"a": 8.817, "b": 4.155, "c": 17.6}, "sites": [["Mn", "4c", 0.1247, 0.25, 0.1307], ["Sn", "4c", 0.0688, 0.25, 0.7378], ["Sn", "4c", 0.1973, 0.25, 0.4584], ["Se", "4c", 0.0268, 0.25, 0.8952], ["Se", "4c", 0.1498, 0.25, 0.2735], ["Se", "4c", 0.3724, 0.25, 0.0614]], "relaxed_in": "r²SCAN+rVV10", "starting_structure": "a calculated one from the Alexandria database"}, "values": {"electron_mass_mₑ": 0.32, "electron_masses_by_direction_mₑ": {"along a": 0.23, "along b": 0.26, "along c": 0.87}, "electron_density_of_states_mass_mₑ": 0.34, "effective_density_of_conduction_states_at_300_K_per_cm3": 5e+18, "distance_to_the_next_conduction_band_of_its_spin_eV": 0.05, "hole_mass_mₑ": 0.26, "hole_masses_by_direction_mₑ": {"along b": 0.17, "along a": 0.18, "along c": 3.3}, "hole_density_of_states_mass_mₑ": 0.4, "effective_density_of_valence_states_at_300_K_per_cm3": 6.4e+18, "distance_to_the_next_valence_band_of_its_spin_eV": 0.0}, "ground_state": {"method": "r²SCAN+rVV10", "program": "dft", "energy_above_hull_meV_per_atom": 96, "magnetic_order": "antiferromagnetic"}, "notes_on_the_results": {"notes": ["The real crystal may be a metal, without these band edges.", "The magnetic cell is twice as large as the crystal's primitive cell. That folds the bands, so the next band can be the same one, brought from another wavevector."]}, "run_times": {"this_property": ["r²SCAN+rVV10 single point with band energies, 10 runs (48 atoms, 36 k-points, spin-polarised): from 64 s (bands at 20 k-points) to 10 min (bands at 128 k-points) on 16 vCPUs, summing to 49 min.", "BoltzTraP2, band interpolation and Boltzmann transport (48 atoms, 12 bands, 621 irreducible k-points): 8 s on 4 vCPUs (AMD EPYC).", "Together these used 13 vCPU-hours."]}}